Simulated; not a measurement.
{"formula": "CuIn4AlSe8", "space_group": "P-42m", "property": "effective masses", "method": {"name": "r²SCAN+rVV10 without spin–orbit coupling or phonons, as the bare bands' conductivity masses, averaged over each edge's carriers at 300 K", "program": "The DFT code and BoltzTraP2 26.3.1"}, "notes": ["A carrier's mass is the harmonic mean over directions.", "The distance to the next band is the least at one k-point, among the states within 0.1 eV of the edge.", "Spin–orbit coupling on its heavy atoms can change the masses markedly.", "Spin–orbit coupling splits a degenerate valence top, and can make the holes' density-of-states mass lighter.", "The remaining notes are on the crystal's structure and ground state.", "r²SCAN+rVV10 puts Cu's and Ag's filled d levels too high, so such a compound's gap is typically 0.6 to 1.1 eV too narrow, and can close."], "caution": "Some of these results are doubtful; see the notes after them.", "structure": {"cell": {"a": 5.789, "c": 11.211}, "sites": [["Cu", "1a", 0, 0, 0], ["In", "4m", 0, 0.5, 0.2447], ["Al", "1b", 0.5, 0.5, 0.5], ["Se", "4n", 0.2436, 0.2436, 0.3952], ["Se", "4n", 0.2562, 0.2562, 0.8927]], "relaxed_in": "r²SCAN+rVV10", "starting_structure": "a calculated one, made by putting other elements into a structure from the Materials Project or the Crystallography Open Database and relaxing it with the learned potential PET-OMat"}, "values": {"electron_mass_mₑ": 0.15, "electron_masses_by_direction_mₑ": {"in the ab plane": 0.14, "along c": 0.2}, "electron_density_of_states_mass_mₑ": 0.15, "effective_density_of_conduction_states_at_300_K_per_cm3": 1.4e+18, "conduction_bottom_at": "Γ", "distance_to_the_next_conduction_band_eV": 0.88, "hole_mass_mₑ": 1.7, "hole_masses_by_direction_mₑ": {"in the ab plane": 1.2, "along c": 16}, "hole_density_of_states_mass_mₑ": 10, "effective_density_of_valence_states_at_300_K_per_cm3": 7.9e+20, "valence_top_at": "A", "distance_to_the_next_valence_band_eV": 0.0}, "ground_state": {"method": "r²SCAN+rVV10", "program": "dft", "energy_above_hull_meV_per_atom": 8, "magnetic_order": "none"}, "notes_on_the_results": {"notes": ["The valence band comes within 0.02 eV of its top at Γ too.", "Two bands meet at the valence top.", "The gap of these bands, 0.65 eV, is well under HSE06's with spin–orbit coupling, 1.29, so a light band's mass is probably too light."], "on_the_method": {"known_error": "These bands' gap is far from HSE06's, which our tests don't cover, and a light band's mass can then be off by a factor of two or more."}}, "run_times": {"this_property": ["r²SCAN+rVV10 single point with band energies, 6 runs (14 atoms, 64 k-points): from 14 s (bands at 24 k-points) to 59 s (bands at 320 k-points) on 16 vCPUs (AMD EPYC), summing to 4.0 min.", "r²SCAN+rVV10 single point with band energies (14 atoms, 64 k-points, bands at 1 k-point): 25 s on 4 vCPUs (AMD EPYC).", "BoltzTraP2, band interpolation and Boltzmann transport (14 atoms, 5 bands, 452 irreducible k-points): 7 s on 4 vCPUs (Intel Xeon).", "Together these used 66 vCPU-minutes."]}}